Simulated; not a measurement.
{"formula": "CaTiO3", "space_group": "Pnma", "property": "infrared spectrum", "method": {"name": "r²SCAN, from the harmonic vibrations at Γ and the Born charges", "program": "dft", "known_error": "In our tests of r²SCAN on 200 measured infrared and Raman lines of 41 crystals, half of the frequencies were within 1.6% and nine in ten within 7%, soft ones worst, but no intensity was compared with a measurement."}, "notes": ["By symmetry, the optical modes are 7Ag + 5B1g + 7B2g + 5B3g, seen in Raman spectra alone; 9B1u + 7B2u + 9B3u, seen in infrared spectra alone; and 8Au, seen in neither.", "The lines are at their harmonic, transverse frequencies, and a negative one is imaginary. Stability away from Γ wasn't calculated. Only some are described one by one, mostly the strongest. Intensities are areas, averaged over directions and for a mole of the formula as it's written. A relative one has the largest as 100, and is null where symmetry forbids the line. Brackets give the direction of the field that is absorbed. Only the main shares of the kinetic energy are given. A line with no motion named may still stretch bonds.", "The remaining notes are on the crystal's structure and ground state.", "The gap in r²SCAN is typically 20 to 30% too narrow, by our tests."], "values": {"infrared_active_lines": 25, "strongest_line_cm-1": 22, "its_intensity_km_per_mol": 2668, "total_intensity_km_per_mol": 10020, "highest_polar_longitudinal_frequency_cm-1": 778, "lines": [{"frequency_cm-1": -35, "symmetry": "B1u (∥ c)", "relative_intensity": 95, "raman_active": false, "kinetic_energy": "Ti 52%, O 45%", "motion": "stretches Ti–O"}, {"frequency_cm-1": 22, "symmetry": "B3u (∥ a)", "relative_intensity": 100, "raman_active": false, "kinetic_energy": "O 50%, Ti 47%", "motion": "stretches Ti–O"}, {"frequency_cm-1": 45, "symmetry": "B2u (∥ b)", "relative_intensity": 50, "raman_active": false, "kinetic_energy": "Ti 77%, O 23%", "motion": "stretches Ti–O"}, {"frequency_cm-1": 94, "symmetry": "B2u (∥ b)", "relative_intensity": 51, "raman_active": false, "kinetic_energy": "Ti 45%, O 45%", "motion": "stretches Ti–O"}, {"frequency_cm-1": 219, "symmetry": "B1u (∥ c)", "relative_intensity": 5, "raman_active": false, "kinetic_energy": "Ca 53%, O 33%"}, {"frequency_cm-1": 437, "symmetry": "B1u (∥ c)", "relative_intensity": 5, "raman_active": false, "kinetic_energy": "Ti 91%", "motion": "stretches Ti–O"}, {"frequency_cm-1": 522, "symmetry": "B3u (∥ a)", "relative_intensity": 11, "raman_active": false, "kinetic_energy": "O 86%", "motion": "stretches Ti–O"}, {"frequency_cm-1": 526, "symmetry": "B2u (∥ b)", "relative_intensity": 15, "raman_active": false, "kinetic_energy": "O 100%", "motion": "stretches Ti–O"}, {"frequency_cm-1": 538, "symmetry": "B1u (∥ c)", "relative_intensity": 11, "raman_active": false, "kinetic_energy": "O 96%", "motion": "stretches Ti–O"}, {"frequency_cm-1": 813, "symmetry": "B3g", "relative_intensity": null, "raman_active": true, "kinetic_energy": "O 100%", "motion": "stretches Ti–O"}], "all_absorbing_lines_cm-1": [-35, 22, 45, 94, 160, 166, 179, 219, 224, 255, 265, 283, 308, 325, 350, 375, 429, 437, 481, 493, 496, 522, 526, 538, 567], "their_relative_intensities": [95, 100, 50, 51, 4, 5, 3, 5, 4, 3, 1, 0, 5, 3, 0, 1, 4, 5, 0, 1, 0, 11, 15, 11, 0]}, "structure": {"cell": {"a": 5.451, "b": 7.624, "c": 5.362}, "sites": [["Ca", "4c", 0.0419, 0.25, 0.4912], ["Ti", "4a", 0, 0, 0], ["O", "4c", 0.481, 0.25, 0.5768], ["O", "8d", 0.21, 0.5403, 0.7094]], "relaxed_in": "r²SCAN", "starting_structure": "a measured one from the Crystallography Open Database"}, "ground_state": {"method": "r²SCAN", "program": "dft", "energy_above_hull_meV_per_atom": 0, "magnetic_order": "none"}, "notes_on_the_results": {"notes": ["The second strongest line, at 35i cm⁻¹, is 95% as strong as the strongest, so a small error could make them change places.", "The Born charges, as means over directions and each element's atoms, are 2.42 for Ca, 6.86 for Ti and −3.09 for O."]}, "run_times": {"this_property": ["r²SCAN DFPT Γ-point phonons, permittivity and Born charges with their ground state (20 atoms, 72 k-points, 288-point k-mesh for the field's response in a reduced basis): 4.1 min on 16 vCPUs (AMD EPYC)."]}}